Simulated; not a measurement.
{"formula": "KAgScCl5", "space_group": "C2/c", "property": "band gap", "method": {"name": "HSE06, without phonons or spin–orbit coupling, but for the values that name the coupling", "program": "dft"}, "structure": {"cell": {"a": 8.028, "b": 11.784, "c": 9.293, "beta": 105.87}, "sites": [["K", "4e", 0, 0.3555, 0.25], ["Ag", "4e", 0, 0.6655, 0.25], ["Sc", "4a", 0, 0, 0], ["Cl", "4e", 0, 0.0825, 0.25], ["Cl", "8f", 0.1158, 0.1853, 0.5997], ["Cl", "8f", 0.1963, 0.4364, 0.9734]], "relaxed_in": "r²SCAN+rVV10", "starting_structure": "a calculated one from the Alexandria database"}, "values": {"band_gap_eV": 4.22, "gap_type": "direct", "valence_top_at": "Γ", "conduction_bottom_at": "Γ", "least_direct_gap_eV": 4.22, "band_gap_with_spin_orbit_eV": 4.19}, "ground_state": {"method": "r²SCAN+rVV10", "program": "dft", "energy_above_hull_meV_per_atom": 41, "band_gap_eV": 3.02, "magnetic_order": "none"}, "notes_on_the_results": {"notes": ["The gap with spin–orbit coupling is HSE06's, less the 0.03 eV that the coupling takes from the gap in r²SCAN on this structure."], "on_the_method": {"known_error": "In our tests on ten ionic halides to which it gave 4 to 6 eV, HSE06 was 1.1 to 2.6 eV narrower than the measured band gap."}}, "run_times": {"this_property": ["HSE06 single point with band energies (16 atoms, 12 k-points, bands at 4 k-points): 26 s on 16 vCPUs (Intel Xeon).", "r²SCAN single point (16 atoms, 24 k-points): 14 s on 4 vCPUs (Intel Xeon).", "r²SCAN single point (16 atoms, 96 k-points): 13 s on 16 vCPUs (Intel Xeon).", "r²SCAN single point with band energies (16 atoms, 24 k-points, bands at 55 k-points): 19 s on 16 vCPUs (Intel Xeon).", "r²SCAN single point with band energies (16 atoms, 24 k-points, bands at 5 k-points): 17 s on 4 vCPUs (Intel Xeon).", "r²SCAN+SOC single point with band energies (16 atoms, 24 k-points, with a search for the band edges over many further k-points): 27 s on 16 vCPUs (Intel Xeon).", "Together these used 25 vCPU-minutes.", "Of these, the runs added for a study of the band edges with spin–orbit coupling (methods run: r²SCAN, r²SCAN+SOC) used 18 vCPU-minutes.", "A calculation may also rest on runs that weren't added for it."]}}